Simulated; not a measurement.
{"formula": "CsHgF5", "space_group": "Imma", "property": "relaxed structure and formation energy", "method": {"name": "r²SCAN", "program": "our DFT code", "known_error": "On oxides and halides in our tests, it missed measured formation enthalpies by 0.07 eV per atom and volumes by 1% on average. Its competing phases and elements may have used any of our builds. Put on one zero, their energies agreed within 0.13 meV per atom in nine of ten, but about one magnetic run in fifty ended in another state."}, "notes": ["The values with spin–orbit coupling rest on a further run, with no atom moved and the spins started along c. All the others leave it out. In our tests on six compounds, our DFT code and VASP differed by 0.01 eV per atom on average in the coupling's effect on the formation energy.", "The hull is built from a list of measured and predicted phases of these elements, in the same method. Most of those were relaxed by a learned potential and then loosely by DFT, which in a few left the potential's cell as it was.", "The states at the Fermi level are averaged over about 0.1 eV.", "A label such as F1 counts that element's sites, in the structure's order.", "The formation energy is relative to bcc Cs, solid Hg and F₂ molecules.", "Without a U, r²SCAN can turn an insulating oxide or halide with moments into a metal.", "r²SCAN can give a metal moments that are too large, or that the real one lacks, and can choose the wrong order."], "caution": "Some of these results are doubtful; see the notes after them.", "structure": {"cell": {"a": 7.975, "b": 9.08, "c": 8.011}, "sites": [["Cs", "4e", 0, 0.25, 0.4535], ["Hg", "4a", 0, 0, 0], ["F", "4e", 0, 0.25, 0.0834], ["F", "8f", 0.2441, 0, 0], ["F", "8h", 0, 0.0481, 0.7636]], "relaxed_in": "r²SCAN", "before_relaxation": {"source": "a calculated one from the Alexandria database", "space_group": "Imma", "cell": {"a": 8.293, "b": 9.032, "c": 8.225}, "sites": [["Cs", "4e", 0, 0.25, 0.4603], ["Hg", "4a", 0, 0, 0], ["F", "4e", 0, 0.25, 0.0778], ["F", "8f", 0.2434, 0, 0], ["F", "8h", 0, 0.0466, 0.7601]]}}, "values": {"formation_energy_eV_per_atom": -1.674, "energy_above_hull_meV_per_atom": 8, "cohesive_energy_eV_per_atom": 2.47, "band_gap_eV": 0.0, "states_at_fermi_level_per_eV_per_atom": 0.42, "unenhanced_sommerfeld_coefficient_mJ_per_K2_per_mol_of_atoms": 0.98, "density_g_per_cm3": 4.91, "volume_Å3_per_atom": 20.72, "magnetic_order": "ferromagnetic", "kind_of_order_is_decided_in_this_method": false, "net_moment_μB_per_formula_unit": 0.18, "formation_energy_with_spin_orbit_eV_per_atom": -1.696, "band_gap_with_spin_orbit_eV": 0.0, "states_at_fermi_level_with_spin_orbit_per_eV_per_atom": 0.36, "dimensions_of_bonding": 3, "is_polar": false, "nearest_neighbours_Å": {"Hg–F": 1.94, "Cs–F": 2.96}, "neighbours": {"Cs": "9 F at 2.96 to 3.22 Å", "Hg": "6 F (2 at 1.94, 2 at 1.95 and 2 at 2.37 Å) [HgF₄ square]", "F1": "2 Hg at 2.37 Å (147° apart) and 1 Cs at 2.96 Å", "F2": "1 Hg at 1.95 Å and 2 Cs at 3.07 Å", "F3": "1 Hg at 1.94 Å and 2 Cs at 3.09 and 3.22 Å"}, "lowest_mixture_of_other_formulas": [{"formula": "Cs2HgF6", "space_group": "P6_3mc", "share_of_atoms": 0.643, "formation_energy_eV_per_atom": -2.024, "structure_is_by_analogy": true}, {"formula": "HgF4", "space_group": "P2_1/c", "share_of_atoms": 0.357, "formation_energy_eV_per_atom": -1.067, "structure_is_from": "our own calculations"}], "energy_above_that_mixture_meV_per_atom": 8}, "notes_on_the_results": {"notes": ["DFT reaches this structure both by itself and after a learned potential has taken the relaxation's first steps. No distortion of lower symmetry was looked for, except any that an order of spins or orbitals brings, so the crystal may be unstable against one.", "Through its 6 F, Hg shares corners with 2 Hg (Hg–F–Hg 147°). That count leaves out Cs.", "Another structure of this formula, one from Alexandria in space group Immm, lies 2 meV per atom below the crystal, which counts as a tie, and its volume is about 9% smaller.", "The magnetic order is undecided, since the lowest states are too close to rank with confidence."]}, "run_times": {"relaxation_and_ground_state": ["The learned potential PET-MAD, first guess at the structure, which DFT may not use (14 atoms): 17 s on 4 vCPUs (Intel Xeon).", "Our DFT code, r²SCAN single point, 7 runs (14 atoms): from 8 s (32 k-points, spin-polarised) to 26 s (4×4×4 k-mesh, spin-polarised, light settings) on 4 vCPUs, summing to 1.9 min.", "Our DFT code, r²SCAN single point, 5 runs: from 8 s (28 atoms, 36 k-points, spin-polarised, light settings) to 18 s (14 atoms, 288 k-points, spin-polarised) on 16 vCPUs (AMD EPYC), summing to 54 s.", "Our DFT code, r²SCAN relaxation, 5 runs (14 atoms): from 11 s (5×5×5 k-mesh, 5 steps) to 38 s (5×5×5 k-mesh, spin-polarised, 12 steps) on 16 vCPUs (AMD EPYC), summing to 2.2 min.", "Our DFT code, r²SCAN single point with band energies (14 atoms, 288 k-points, bands at 153 k-points, spin-polarised): 36 s on 16 vCPUs (AMD EPYC).", "Our DFT code, r²SCAN single point with density of states (14 atoms, 4×4×4 k-mesh, 8×8×8 k-mesh for the density of states, spin-polarised): 19 s on 16 vCPUs (AMD EPYC).", "Our DFT code, r²SCAN+SOC single point with density of states (14 atoms, 4×4×4 k-mesh, 8×8×8 k-mesh for the density of states): 44 s on 16 vCPUs (AMD EPYC).", "Together these used 84 vCPU-minutes."]}}